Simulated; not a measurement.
{"formula": "C4H4B2N20", "space_group": "P-1", "property": "spin–orbit splittings at the band edges", "method": {"name": "r²SCAN with spin–orbit coupling", "program": "dft", "known_error": "In our tests on 11 semiconductors with no atom heavier than tellurium, r²SCAN's split-off energies were typically 5% under the measured ones (in Carrier and Wei, arXiv:cond-mat/0403409), while its gaps are usually too narrow, and its spin splittings have had only one test against measurement (Sakano et al., arXiv:1205.3005)."}, "notes": ["The bands, and so the gap, were made self-consistent with spin–orbit coupling, with no atom moved.", "The crystal has an inversion, which with time reversal keeps every level twofold, so no band's spins are split.", "Coordinates of k are in the reciprocal axes of the conventional cell.", "The remaining notes are on the crystal's structure and ground state.", "In a crystal of molecules, the gap in r²SCAN+rVV10 was typically 35 to 45% narrower than by G₀W₀ in our tests."], "values": {"r²SCAN_gap_without_the_coupling_eV": 2.01, "r²SCAN_gap_with_the_coupling_eV": 2.02, "valence_top_at": "near k = (0.42, 0, 0.5)", "conduction_bottom_at": "Γ", "valence_spin_splitting_meV": 0, "valence_spin_splitting_coefficient_α_eV_Å": 0, "conduction_spin_splitting_meV": 0, "conduction_spin_splitting_coefficient_α_eV_Å": 0}, "structure": {"cell": {"a": 6.69, "b": 7.056, "c": 8.08, "alpha": 65.34, "beta": 84.32, "gamma": 85.09}, "sites": [["C", "2i", 0.008, 0.4553, 0.1778], ["C", "2i", 0.1463, 0.417, 0.9193], ["H", "2i", 0.0165, 0.419, 0.3208], ["H", "2i", 0.2643, 0.3485, 0.8574], ["B", "2i", 0.3274, 0.2187, 0.2202], ["N", "2i", 0.1249, 0.7374, 0.3666], ["N", "2i", 0.1522, 0.3739, 0.0965], ["N", "2i", 0.1712, 0.8898, 0.3641], ["N", "2i", 0.1911, 0.8963, 0.9055], ["N", "2i", 0.2171, 0.045, 0.3774], ["N", "2i", 0.3611, 0.8711, 0.9027], ["N", "2i", 0.3871, 0.2986, 0.5986], ["N", "2i", 0.4058, 0.3166, 0.4518], ["N", "2i", 0.4368, 0.3453, 0.2926], ["N", "2i", 0.4582, 0.1509, 0.0902]], "relaxed_in": "r²SCAN+rVV10", "starting_structure": "a measured one from the Crystallography Open Database"}, "ground_state": {"method": "r²SCAN+rVV10", "program": "dft", "energy_above_hull_meV_per_atom": 525, "magnetic_order": "none"}, "notes_on_the_results": {"notes": ["Without the coupling, neither edge is a threefold level that lies clear of the other bands, so no split-off energy is given.", "The remaining notes are on the crystal's structure and ground state.", "Its volume ends 5% smaller than in the measured structure from which it began. The calculation leaves out thermal and zero-point expansion."]}, "run_times": {"this_property": ["r²SCAN single point, 2 runs (30 atoms): 4 s (36 k-points) and 8 s (120 k-points) on 16 vCPUs (AMD EPYC).", "r²SCAN single point with band energies, 2 runs (30 atoms, 36 k-points): 8 s (bands at 125 k-points) and 22 s (bands at 51 k-points) on 16 vCPUs.", "r²SCAN+SOC single point with band energies (30 atoms, 36 k-points, with a search for the band edges over many further k-points): 11 s on 16 vCPUs (AMD EPYC).", "Together these used 14 vCPU-minutes."]}}